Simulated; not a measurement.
{"formula": "CaCu2Si", "space_group": "R3m", "property": "plasma frequency and Fermi velocity", "method": {"name": "r²SCAN", "program": "The DFT code and BoltzTraP2 26.3.1", "known_error": "In our tests on 28 metals, its plasma frequencies missed the measured ones by 13% in the median and were mostly too high, most of all in the magnets Fe and FeSn, at 1.7 and 2.6 times the measured."}, "notes": ["BoltzTraP2 interpolated the bands from 299 irreducible k-points. The sums over the Fermi surface are at 300 K, without spin–orbit coupling. The plasma frequency is Drude's, unscreened. All electrons are taken to have one mean free path λ, which isn't calculated. Correlations that make electrons heavier are left out."], "structure": {"cell": {"a": 4.082, "c": 15.237}, "sites": [["Ca", "3a", 0, 0, 0], ["Cu", "3a", 0, 0, 0.1906], ["Cu", "3a", 0, 0, 0.487], ["Si", "3a", 0, 0, 0.8045]], "relaxed_in": "r²SCAN", "starting_structure": "a calculated one from the Alexandria database"}, "values": {"plasma_frequency_eV": 4.84, "rms_fermi_velocity_1e5_m_per_s": 6.26, "resistivity_times_mean_free_path_1e-16_ohm_m2": 14.6, "lowest_plasma_frequency_eV": 2.69, "highest_plasma_frequency_eV": 5.62, "resistivity_times_mean_free_path_along_best_axis_1e-16_ohm_m2": 11.4, "resistivity_times_mean_free_path_along_worst_axis_1e-16_ohm_m2": 33.0}, "ground_state": {"method": "r²SCAN", "program": "dft", "energy_above_hull_meV_per_atom": 53, "magnetic_order": "none"}, "notes_on_the_results": {"notes": ["The plasma frequency is 5.62 eV in the ab plane and 2.69 along c, with a root mean square of 4.84. On their own k-mesh, these sums have 0.42 states per eV and atom at the Fermi level.", "The resistivity times λ is 11.4 × 10⁻¹⁶ Ω m² in the ab plane and 33.0 along c, with a harmonic mean of 14.6.", "The remaining notes are on the crystal's structure and ground state.", "The crystal lies 53 meV per atom above another structure of this formula, one from Alexandria in space group P6_3/mmc."]}, "run_times": {"this_property": ["r²SCAN single point with band energies, 3 runs (4 atoms, 675 k-points): from 15 s (bands at 133 k-points) to 27 s (bands at 320 k-points) on 4 vCPUs (Intel Xeon), summing to 60 s.", "BoltzTraP2, band interpolation and Boltzmann transport, 2 runs (4 atoms, 3 bands): 8 s (299 irreducible k-points) and 10 s (133 irreducible k-points) on 4 vCPUs (AMD EPYC).", "Together these used 5.2 vCPU-minutes."]}}